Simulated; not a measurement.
{"formula": "Sc3Ga2", "space_group": "P4/mbm", "property": "optical response and colour of a metal", "method": {"name": "r²SCAN", "program": "dft", "known_error": "In our tests on 21 metals, its reflectance near 633 nm missed the measured one by 4 percentage points in the median, but by 19 to 28 in copper, TiN and AuAl₂, and in an earlier test by 38 in VN."}, "notes": ["The spectrum is that of independent particles, without local fields or spin–orbit coupling. The free electrons' damping isn't calculated, but taken as 0.1 eV. The transitions between bands are smeared by 0.1 eV, and their lifetimes, which would smooth peaks and dips, are left out.", "A reflectance is a flat surface's at normal incidence, and the colour is that of its mirror reflection in daylight. They and ε are means over polarisations. The film is free-standing and has that mean ε, and the sunlight is AM1.5G. The sphere is far smaller than the wavelength, and a value for a range is a mean over photon energy.", "The lowest plasmon is taken as the first energy at which ε₁ rises through zero with an ε₂ under 2, or under 5 if that zero is sharp. The strongest peak of energy loss can lie far higher. Over 8 eV ε₁ often grazes zero, so the plasmon can be many eV wide, and another zero could have counted. Its energy hasn't been tested against measurement."], "values": {"unscreened_plasma_energy_of_free_electrons_eV": 2.34, "least_unscreened_plasma_energy_over_polarisations_eV": 1.87, "polarisation_of_plasmon_and_onset": "along c", "lowest_plasmon_eV": 14.09, "interband_onset_eV": null, "reflectance_percent": {"450 nm": 38, "550 nm": 44, "633 nm": 58, "650 nm": 60}, "permittivity_at_633_nm": {"ε1": -6.1, "ε2": 11}, "interband_ε2": {"0.5 eV": 68, "0.75 eV": 57, "1 eV": 36, "1.25 eV": 38, "1.5 eV": 23, "2 eV": 11, "3 eV": 9.0, "5 eV": 8.1}, "plasmonic_quality_−ε1/ε2_at_633_nm": 0.53, "colour_CIELAB": {"L*": 74, "a*": 8, "b*": 9, "C*": 12}, "sunlight_absorbed_by_an_opaque_piece_percent": 44, "daylight_through_a_10_nm_film_percent": 43, "width_of_hyperbolic_range_eV": 0.0, "absorption_of_a_small_sphere_in_water_um2_per_um3": {"400 to 700 nm": 24, "700 to 1350 nm": 5.4}, "mean_interband_ε2_from_800_to_2500_nm": 44}, "structure": {"cell": {"a": 7.277, "c": 3.883}, "sites": [["Sc", "2a", 0, 0, 0], ["Sc", "4h", 0.1758, 0.6758, 0.5], ["Ga", "4g", 0.3767, 0.8767, 0]], "relaxed_in": "r²SCAN", "starting_structure": "a calculated one from the Alexandria database"}, "ground_state": {"method": "r²SCAN", "program": "dft", "energy_above_hull_meV_per_atom": 47, "magnetic_order": "none"}, "notes_on_the_results": {"notes": ["The free electrons' plasma energy is 2.34 eV (1.9 across c and 3.1 along c). The plasmon is given for light polarised along c, where the crystal conducts best. That polarisation's ε₁ first rises through zero at 0.39 eV, but with an ε₂ of 47 that is too damped to count as a plasmon. The lowest zero that is sharp, or has little loss, is the plasmon at 14.09 eV.", "Up to 8 eV, the mean ε₂ of the transitions between bands has local peaks of 74 at 0.6 eV and 11 at 5.7 eV. For light polarised along c, the ε₂ of the transitions between bands is already over 1 at 0.3 eV, the lowest energy that is looked at, so no onset is given. A clear window, in which it stays under 1 just above the plasmon, is looked for only where the plasmon lies under 5 eV.", "At 633 nm, depending on the polarisation, it reflects 61% across c and 53% along c, a contrast of 8 points.", "Between 0.5 and 5 eV, a small sphere of it in water absorbs with its most prominent peak at 4.16 eV, where its cross-section for each volume is 44 μm² per μm³ and ε is 1.2 + 6.6i for the polarisation that absorbs most. The sphere's plasmon needs ε₁ near −3.5 and a small ε₂.", "From 3.53 eV to 3.94 eV, ε₁ is negative for one polarisation and positive for another, and that is the widest of several such stretches. But to count as hyperbolic it has to be larger in size than ε₂ in both, and no such range is 0.05 eV wide. Within that stretch it comes nearest at 3.64 eV, where ε is 1.6 + 8.5i across c and −0.75 + 10i along c.", "The remaining notes are on the crystal's structure and ground state.", "The crystal lies 47 meV per atom above another structure of this formula, a measured one (COD 1522457) in space group I4/mcm."]}, "run_times": {"this_property": ["r²SCAN single point with independent-particle optics (10 atoms, 300 k-points, 150-point k-mesh for the optics, 150 bands, k·p interpolation between the k-points): 1.7 min on 4 vCPUs (Intel Xeon)."]}}